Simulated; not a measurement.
{"formula": "Th7Rh3", "space_group": "P6_3mc", "property": "relaxed structure and ground state", "method": {"name": "BLYP", "program": "dft", "in_general": "The crystal is relaxed with density functional theory in a plane-wave PAW code, using BLYP, a GGA functional, with spin. DFT starts from a learned potential's guess (PET-MAD or PET-OMat) where that lies near the starting structure, and from the starting structure too where the guess goes far. A few collinear magnetic orders are tried wherever a moment survives, and the relaxation keeps the starting symmetry unless such an order lowers it. All this is at 0 K, for perfectly ordered crystals, without zero-point energy, spin–orbit coupling, a Hubbard U or long-range dispersion forces."}, "notes": ["Thorium has no stable isotope, so this crystal is radioactive."], "structure": {"cell": {"a": 10.243, "c": 6.448}, "sites": [["Th", "2b", "1/3", "2/3", 0], ["Th", "6c", 0.1281, 0.8719, 0.1676], ["Th", "6c", 0.4561, 0.5439, 0.4774], ["Rh", "6c", 0.1857, 0.8143, 0.7321]], "relaxed_in": "BLYP", "starting_structure": "a measured one from the Crystallography Open Database", "before_relaxation": {"space_group": "P6_3mc", "cell": {"a": 10.028, "c": 6.293}, "sites": [["Th", "2b", "1/3", "2/3", 0], ["Th", "6c", 0.126, 0.874, 0.19], ["Th", "6c", 0.456, 0.544, 0.47], ["Rh", "6c", 0.185, 0.815, 0.75]]}}, "values": {"volume_Å3_per_atom": 29.3, "density_g_per_cm3": 10.96, "formation_energy_eV_per_atom": -0.675, "band_gap_eV": 0.0, "magnetic_order": "none"}, "measured": ["Measured at an unlisted temperature: a = 10.028 Å and c = 6.293 Å (Ferro and Rambaldi, Acta Crystallographica 14, 1094, 1961; COD 2310902). The relaxed volume is 6.9% larger. In the measured cell, the relaxed fractional coordinates put every atom within 0.11 Å of its measured place."], "notes_on_the_results": {"notes": ["Relaxed Th₇Rh₃: space group P6_3mc, 20 atoms in the primitive cell, 29.30 Å³ per atom, 10.96 g/cm³", "Neighbours: Th1 has 3 Rh at 3.14 Å and 12 Th at 3.74 to 4.01 Å. Th2 has 4 Rh (2 at 2.95, 1 at 2.99 and 1 at 3.78 Å) and 11 Th at 3.75 to 3.94 Å. Th3 has 4 Rh (2 at 2.93 and 2 at 3.68 Å, the nearest two 101° apart) and 11 Th at 3.58 to 4.01 Å. Rh has 9 Th (6 at 2.93 to 3.14 and 3 at 3.68 to 3.78 Å).", "Formation energy: −0.675 eV per atom, from fcc Th (space group Fm-3m) and fcc Rh (space group Fm-3m).", "Magnetism: no moments. No lower state came from starting with parallel or opposed spins.", "Band gap (BLYP): none, so it is a metal. The density of states at the Fermi level, averaged over about 0.1 eV, is 1.20 per eV per atom."]}, "run_times": {"this_calculation": ["BLYP single point, 9 runs (20 atoms): from 31 s (96 k-points, light settings) to 87 s (36 k-points, spin-polarised) on 4 vCPUs (AMD EPYC), summing to 9.3 min.", "BLYP single point, 4 runs (20 atoms, 96 k-points, spin-polarised, light settings): 24 to 61 s each on 16 vCPUs, summing to 2.7 min.", "BLYP relaxation (20 atoms, 96 k-points, 6 steps): 45 s on 16 vCPUs (AMD EPYC).", "BLYP single point with band energies (20 atoms, 96 k-points, bands at 68 k-points): 49 s on 16 vCPUs (AMD EPYC).", "Together these used 1.8 vCPU-hours."]}}